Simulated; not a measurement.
{"formula": "Ti2TeSe6", "space_group": "C2/m", "property": "surface energy and work function", "of": {"face": "(2 0 -1)", "termination": "3 Se, with Ti2Te at 1.53 Å beneath it as cut"}, "method": {"name": "r²SCAN+rVV10 on a slab", "program": "dft", "known_error": "In our r²SCAN tests, work functions were 0.2 eV too low on average and up to 0.7 (37 faces of 16 crystals), and five elements' mean surface energies within 21% of measurement; compounds' are untested."}, "notes": ["The surface stress is rough: in our test on one face of a metal, it went from 0.8 to 1.9 N/m with the mesh and the thickness.", "Layers, chains or molecules can stay where the learned potential left them, with forces under the limit, so the outer atoms' moves are unsure.", "The cut breaks no bond between nearest neighbours.", "The slab is bare and stoichiometric. A learned potential (PET-OMat) chose its cut and starting positions, from which r²SCAN+rVV10 relaxed it. A reconstruction may have been missed, and no other thickness was tried.", "The values leave out spin–orbit coupling."], "caution": "The crystal's structure or ground state is in some doubt; see the notes after the results.", "values": {"surface_energy_J_per_m2": 0.15, "cleavage_energy_meV_per_A2": 19.3, "work_function_eV": 5.39, "tensile_surface_stress_averaged_over_directions_N_per_m": 0.0, "outer_atoms_move_out_from_slab_middle_A": {"Se": 0.01}}, "structure": {"cell": {"a": 16.491, "b": 3.671, "c": 7.564, "beta": 104.19}, "sites": [["Ti", "4i", 0.3268, 0, 0.6551], ["Te", "2a", 0, 0, 0], ["Se", "4i", 0.1716, 0, 0.1033], ["Se", "4i", 0.1694, 0, 0.5819], ["Se", "4i", 0.4891, 0, 0.7245]], "relaxed_in": "r²SCAN+rVV10", "starting_structure": "a calculated one from the Alexandria database", "slab": {"atoms": 27, "thickness_A": 18.6, "surface_cell": {"a": 3.67, "b": 9.9, "gamma": 79.3}}}, "ground_state": {"method": "r²SCAN+rVV10", "program": "dft", "energy_above_hull_meV_per_atom": 30, "magnetic_order": "none"}, "notes_on_the_results": {"notes": ["The slab has a gap of 0.17 eV, at whose middle the Fermi level is taken.", "The remaining notes are on the crystal's structure and ground state.", "In r²SCAN+rVV10, a gap as narrow as this crystal's is often half the real one, or less."]}, "run_times": {"this_property": ["The learned potential PET-OMat, first guess at the structure, which DFT may not use (9 atoms): 14 s on 4 vCPUs (AMD EPYC).", "The learned potential PET-OMat, screening and relaxations of candidate slabs, 3 runs (at most 112 atoms): from 85 s (1 face) to 2.9 min (16 faces) on 16 vCPUs (Intel Xeon), summing to 6.0 min.", "r²SCAN+rVV10 relaxation in a fixed cell, 3 runs (27 atoms, cell with vacuum): from 42 s (40 k-points, 5 steps) to 97 s (30 k-points, 9 steps) on 16 vCPUs (AMD EPYC), summing to 3.4 min.", "r²SCAN+rVV10 single point, 6 runs: from 24 s (9 atoms, 1,020 k-points) to 68 s (27 atoms, 60 k-points, cell with vacuum) on 16 vCPUs (AMD EPYC), summing to 4.4 min.", "r²SCAN+rVV10 single point with band energies, 3 runs (27 atoms, cell with vacuum): from 79 s (60 k-points, bands at 24 k-points) to 4.1 min (90 k-points, bands at 24 k-points) on 16 vCPUs, summing to 6.9 min.", "Together these used 5.5 vCPU-hours.", "These runs were for 3 cuts of its faces together."]}}